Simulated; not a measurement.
{"formula": "Nd2Ta2O7Cl2", "space_group": "C2/m", "property": "large polarons", "method": {"name": "r²SCAN, by Fröhlich's model and Feynman's solution of it, from the band masses, the Born charges and the vibrations at Γ", "program": "our DFT code", "known_error": "In our tests on six simple semiconductors and halides, the electrons' coupling lay within 20% of the value that follows from measurements in five (listed by Devreese, arXiv:cond-mat/0004497) and was half of it in CuCl (whose measured phonon we took from memory), and holes, edges of d or f bands and compounds of Pb, Bi or Po weren't tested; none of those tests used our PAW files with 4f in the core."}, "notes": ["Spin–orbit coupling is left out. Where an edge is made of the levels of Ta, other than s levels, it can change that carrier's mass severalfold, and the other values change with the mass.", "With 4f held in the core, the band edges are those of the other electrons, and the real crystal may have a 4f level between them.", "Masses are in electron masses, at the polar phonons' energy from each band edge, and α is the Fröhlich coupling. The model leaves out short-range forces, which can trap a carrier whatever its α.", "Here k is in the reciprocal vectors of the cell that is given.", "The remaining notes are on the crystal's structure and ground state.", "Nd is calculated as trivalent, with its 4f electrons held in the core, so their moment and levels are left out. Its PAW file is pslibrary's, regenerated with an added f projector that was set by agreement with VASP.", "The gap in r²SCAN is usually too narrow, but the 4f levels that are left out, above all Pr's and Tb's, can really lie inside a wide gap, and make the real one narrower still.", "The ground state's values with spin–orbit coupling are our DFT code's without it, plus the changes that VASP finds in r²SCAN, since our DFT code can't add it with our PAW files that hold 4f electrons in the core."], "values": {"electron_frohlich_coupling": null, "electron_polaron_binding_meV": null, "electron_polaron_mass_m_e": null, "hole_frohlich_coupling": null, "hole_polaron_binding_meV": null, "hole_polaron_mass_m_e": null, "mean_longitudinal_polar_phonon_meV": 68}, "structure": {"cell": {"a": 15.408, "b": 3.923, "c": 6.912, "beta": 113.61}, "sites": [["Nd", "4i", 0.3085, 0, 0.3358], ["Ta", "4i", 0.0344, 0, 0.2977], ["O", "2a", 0, 0, 0], ["O", "4i", 0.0809, 0, 0.6528], ["O", "4i", 0.1741, 0, 0.4298], ["O", "4i", 0.4553, 0, 0.6638], ["Cl", "4i", 0.3219, 0, 0.9333]], "relaxed_in": "r²SCAN", "starting_structure": "a calculated one from the Materials Project"}, "ground_state": {"method": "r²SCAN", "program": "our DFT code", "energy_above_hull_meV_per_atom": 0, "magnetic_order_without_4f_moments": "none"}, "notes_on_the_results": {"notes": ["ε∞ is 4.52 and ε₀ is 23.7, and 1/ε∞ − 1/ε₀, as a mean over directions, is 0.175. The longitudinal polar modes that screen most lie between 35 and 92 meV.", "Electrons, at the zone-boundary point k = (1, 0, 0): the conductivity mass is 2.3, and α uses ⟨√m⟩² = 3.8. Summed over the polar modes, α is 4.85, and with a mean phonon of 67 meV the length √(ħ/2mω) is 3.9 Å. The polaron is bound by 352 meV, and its mass is 50. With the band's anisotropy, the coupling is taken to add to the polaron's mass as α = 7.54 would in a round band. By direction and band, the masses run from about 0.97 to 29 or more, so one mass stands for them only roughly. The polaron's mass is unsure, since at so strong a coupling it rises steeply with any error in α, and the carrier may trap itself. None of these numbers for the electrons counts as a value, since in r²SCAN another valley at a point near k = (1, 0.03, −0.5), or a flat stretch of the band, lies within 0.05 eV of their edge, and the model leaves that out.", "Holes, at a point near k = (0, 0.48, 0): the conductivity mass is 1.5, and α uses ⟨√m⟩² = 2.9. Summed over the polar modes, α is 4.25, and with a mean phonon of 67 meV the length √(ħ/2mω) is 4.4 Å. The polaron is bound by 305 meV, and its mass is 5.1. With the band's anisotropy, the coupling is taken to add to the polaron's mass as α = 4.79 would in a round band. By direction and band, the masses run from about 1.0 to 11 or more, so one mass stands for them only roughly. So heavy a carrier, with so short a length, may really be a small polaron, which this model doesn't describe. None of these numbers for the holes counts as a value, since in r²SCAN another valley at Γ, or a flat stretch of the band, lies within 0.05 eV of their edge, and the model leaves that out."]}, "run_times": {"this_property": ["Our DFT code, r²SCAN DFPT Γ-point phonons, permittivity and Born charges with their ground state (13 atoms, 48 k-points, 96-point k-mesh for the field's response in a reduced basis, 720-point k-mesh for the sum of the electric susceptibility): 6.7 min on 16 vCPUs (AMD EPYC).", "Our DFT code, r²SCAN single point with band energies, 2 runs (13 atoms, 48 k-points): 11 s (bands at 197 k-points) and 12 s (bands at 105 k-points) on 16 vCPUs (AMD EPYC).", "Our DFT code, r²SCAN single point with band energies, 7 runs (13 atoms, 48 k-points): from 8 s (bands at 1 k-point) to 13 s (bands at 30 k-points) on 4 vCPUs (AMD EPYC), summing to 75 s.", "Together these used 2.0 vCPU-hours."]}}